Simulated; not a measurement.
{"formula": "K2LiCoCl6", "space_group": "P-3m1", "property": "effective masses", "method": {"name": "r²SCAN+U+rVV10 without spin–orbit coupling or phonons, as the bare bands' conductivity masses, averaged over each edge's carriers at 300 K", "program": "The DFT code and BoltzTraP2 26.3.1", "known_error": "We have no test on the edges of a gap that may lie between d levels, whose masses depend strongly on the functional and the U."}, "notes": ["A carrier's mass is the harmonic mean over directions.", "The distance to the next band is the least at one k-point, among the states within 0.1 eV of the edge.", "The remaining notes are on the crystal's structure and ground state.", "In a compound of low-spin Fe, Co or Ni without moments, the gap in r²SCAN+U+rVV10 can be too wide as well as too narrow."], "structure": {"cell": {"a": 6.694, "c": 5.875}, "sites": [["K", "2d", "1/3", "2/3", 0.2834], ["Li", "1a", 0, 0, 0], ["Co", "1b", 0, 0, 0.5], ["Cl", "6i", 0.1592, 0.8408, 0.7242]], "relaxed_in": "r²SCAN+U+rVV10 (U = 2.3 eV on Co)", "starting_structure": "a calculated one, made by putting other elements into a structure from the Materials Project or the Crystallography Open Database and relaxing it with the learned potential PET-OMat"}, "values": {"electron_mass_mₑ": 2.3, "electron_masses_by_direction_mₑ": {"in the ab plane": 1.6, "along c": 22}, "electron_density_of_states_mass_mₑ": 6.0, "effective_density_of_conduction_states_at_300_K_per_cm3": 3.7e+20, "conduction_bottom_at": "L", "distance_to_the_next_conduction_band_eV": 0.22, "hole_mass_mₑ": 1.7, "hole_masses_by_direction_mₑ": {"in the ab plane": 1.4, "along c": 3.2}, "hole_density_of_states_mass_mₑ": 1.7, "effective_density_of_valence_states_at_300_K_per_cm3": 5.6e+19, "valence_top_at": "Γ", "distance_to_the_next_valence_band_eV": 0.19}, "ground_state": {"method": "r²SCAN+U+rVV10", "program": "dft", "energy_above_hull_meV_per_atom": 38, "magnetic_order": "none"}, "run_times": {"this_property": ["r²SCAN+U+rVV10 single point with band energies (10 atoms, 180 k-points, bands at 37 k-points): 22 s on 4 vCPUs (Intel Xeon).", "r²SCAN+U+rVV10 single point with band energies, 4 runs (10 atoms, 180 k-points): from 6 s (bands at 227 k-points) to 25 s (bands at 320 k-points) on 16 vCPUs, summing to 49 s.", "BoltzTraP2, band interpolation and Boltzmann transport (10 atoms, 7 bands, 302 irreducible k-points): 5 s on 4 vCPUs (AMD EPYC).", "Together these used 15 vCPU-minutes."]}}